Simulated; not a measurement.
{"formula": "BaRh2Ge2", "space_group": "I4/mmm", "property": "orbital make-up of the electronic states", "method": {"name": "r²SCAN, with Löwdin's projections of the states", "program": "our DFT code", "known_error": "In our tests on 61 crystals, our DFT code and VASP agreed within 0.05 eV on a centre and 1 point on a share nine times in ten, but another choice of orbitals often changes a share by 10 to 60% of itself, and typically moves a centre by 0.1 eV, or by 0.3 for an early metal's d and 0.7 for a metal's p."}, "notes": ["Our DFT code projects the states on free atoms' orbitals, made orthogonal by Löwdin's method, and our own script averages over energy, so counts and shares are approximate.", "A shell's centre is the mean energy of the middle 80% of its filled states, over all its element's atoms, and its marks are the means around their 10% and 90% points. Its count includes its share of the bonds, so a formally empty shell has one too.", "Energies are from the Fermi level, and states are counted down to −12 eV, or −17 for Ba 5p, Ge 4s and Ge 4p. A shell may have gaps between its marks, so its centre is a mean and needn't be a level. Weight in a distant band can pull a mark far out, and the centre too.", "Densities of states are of both spins, and are converged to about 5%, except beside narrow peaks and in dips. Those at the Fermi level are averaged over about 0.1 eV, so beside a steep edge they take in its tail.", "The rest of the states lies in shells that aren't named, such as most elements' outer s, or in no orbital, as between the atoms. Most metals' empty p shells aren't projected on, so their neighbours' counts and shares take in part of that weight.", "The empty d shell of Ba is projected on for the shares, and not for the counts.", "The d shell of Ba is wide enough to take in part of the neighbours' states, so its weight at the Fermi level can be too high.", "These states are calculated without spin–orbit coupling, which would split Ba 5p."], "caution": "The crystal's structure or ground state is in some doubt; see the notes after the results.", "structure": {"cell": {"a": 4.186, "c": 12.217}, "sites": [["Ba", "2a", 0, 0, 0], ["Rh", "4d", 0, 0.5, 0.25], ["Ge", "4e", 0, 0, 0.3513]], "relaxed_in": "r²SCAN", "starting_structure": "a calculated one from the Materials Project"}, "values": {"filled_shells": {"Ba 5p": {"electrons_per_atom": 6.0, "centre_eV": -13.87, "lower_mark_eV": -14.2, "upper_mark_eV": -13.2}, "Rh 4d": {"electrons_per_atom": 8.4, "centre_eV": -2.96, "lower_mark_eV": -4.9, "upper_mark_eV": -1.5}, "Ge 4s": {"electrons_per_atom": 1.5, "centre_eV": -8.96, "lower_mark_eV": -10.0, "upper_mark_eV": -3.9}, "Ge 4p": {"electrons_per_atom": 3.0, "centre_eV": -3.26, "lower_mark_eV": -5.4, "upper_mark_eV": -0.9}}, "states_at_the_fermi_level_per_eV_per_atom": 0.22, "mean_states_per_eV_per_atom_in_ranges_from_the_fermi_level": {"−1.5 to 0 eV": 0.41, "−0.3 to 0 eV": 0.23, "0 to 0.3 eV": 0.28, "0 to 1.5 eV": 0.63}, "shares_at_the_fermi_level_percent": {"Ge 4p": 36, "Rh 4d": 36, "Ba 5d": 15, "Ge 4s": 6, "the rest": 7}, "states_at_the_fermi_level_per_eV_per_atom_of_its_element": {"Ba 5d": 0.17, "Rh 4d": 0.2, "Ge 4s": 0.031, "Ge 4p": 0.2}}, "ground_state": {"method": "r²SCAN", "program": "our DFT code", "energy_above_hull_meV_per_atom": 0, "magnetic_order": "none"}, "notes_on_the_results": {"notes": ["Within 1.5 eV of the Fermi level the density of states, per eV and atom and averaged over about 0.1 eV, is highest (0.96) at +0.70 eV. Within 1.5 eV of the Fermi level it is lowest (0.22) at −0.05 eV.", "The remaining notes are on the crystal's structure and ground state.", "Learned potentials relaxed some other structures of this formula and put them higher, and DFT didn't calculate them, so one may still be lower."]}, "run_times": {"this_property": ["Our DFT code, r²SCAN single point with density of states, 2 runs (5 atoms, 9×9×9 k-mesh, 17×17×17 k-mesh for the density of states): 9 s each on 16 vCPUs (AMD EPYC).", "Of these, the runs added for the analysis of the shells used 2.4 vCPU-minutes.", "Of these, the runs added for the analysis of the Fermi level used 2.4 vCPU-minutes."]}}